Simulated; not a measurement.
{"formula": "AgNO3", "space_group": "Pbca", "property": "orbital make-up of the electronic states", "method": {"name": "r²SCAN, with Löwdin's projections of the states", "program": "our DFT code", "known_error": "In our tests on 61 crystals, our DFT code and VASP agreed within 0.05 eV on a centre and 1 point on a share nine times in ten, but another choice of orbitals often changes a share by 10 to 60% of itself, and typically moves a centre by 0.1 eV, or by 0.3 for an early metal's d and 0.7 for a metal's p."}, "notes": ["Our DFT code projects the states on free atoms' orbitals, made orthogonal by Löwdin's method, and our own script averages over energy, so counts and shares are approximate.", "A shell's centre is the mean energy of the middle 80% of its filled states, over all its element's atoms, and its marks are the means around their 10% and 90% points. Its count includes its share of the bonds, so a formally empty shell has one too.", "What a shell has below the lowest energy that is counted, as in the 2s bands of N, O and F, is left out, so its count can be short.", "Energies are from the valence-band top, and states are counted down to −12 eV. A shell may have gaps between its marks, so its centre is a mean and needn't be a level. Weight in a distant band can pull a mark far out, and the centre too.", "The shares of the highest filled and the lowest empty state are means over any states that are degenerate with them. Those within 0.3 eV can differ, since a flatter band nearby can outweigh that state.", "The rest of the states lies in shells that aren't named, such as most elements' outer s, or in no orbital, as between the atoms. At the lowest empty state it is so large that the named shells are a poor description. Most metals' empty p shells aren't projected on, so their neighbours' counts and shares take in part of that weight.", "The remaining notes are on the crystal's structure and ground state.", "r²SCAN puts Cu's and Ag's filled d levels too high, so such a compound's gap is typically 0.8 to 1.5 eV too narrow, and can close."], "values": {"filled_shells": {"Ag 4d": {"electrons_per_atom": 9.9, "centre_eV": -1.64, "lower_mark_eV": -3.2, "upper_mark_eV": -0.6}, "N 2p": {"electrons_per_atom": 1.8, "centre_eV": -8.81, "lower_mark_eV": -9.3, "upper_mark_eV": -8.2}, "O 2p": {"electrons_per_atom": 4.5, "centre_eV": -4.41, "lower_mark_eV": -9.3, "upper_mark_eV": -1.2}}, "shares_within_0.3_eV_of_the_valence_band_top_percent": {"Ag 4d": 51, "O 2p": 48, "the rest": 1}, "shares_within_0.3_eV_of_the_conduction_band_bottom_percent": {"O 2p": 41, "N 2p": 28, "Ag 4d": 1, "the rest": 30}, "shares_of_the_highest_filled_state_percent": {"O 2p": 54, "Ag 4d": 46}, "shares_of_the_lowest_empty_state_percent": {"O 2p": 11, "N 2p": 8, "Ag 4d": 2, "the rest": 78}}, "structure": {"cell": {"a": 6.945, "b": 7.258, "c": 10.09}, "sites": [["Ag", "8c", 0.1113, 0.0253, 0.1199], ["N", "8c", 0.1251, 0.133, 0.4033], ["O", "8c", 0.0055, 0.2101, 0.3292], ["O", "8c", 0.1324, 0.1702, 0.5252], ["O", "8c", 0.2379, 0.0153, 0.356]], "relaxed_in": "r²SCAN", "starting_structure": "a measured one from the Crystallography Open Database"}, "ground_state": {"method": "r²SCAN", "program": "our DFT code", "energy_above_hull_meV_per_atom": 0, "magnetic_order": "none"}, "run_times": {"this_property": ["Our DFT code, r²SCAN single point with density of states (40 atoms, 48 k-points, 384-point k-mesh for the density of states): 72 s on 16 vCPUs (AMD EPYC)."]}}